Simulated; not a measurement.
{"formula": "Sr5P8", "space_group": "C2/m", "property": "Bader charges", "method": {"name": "r²SCAN+rVV10, with Bader's analysis of the density", "program": "our DFT code", "known_error": "In our tests on over 100 crystals, our DFT code's and VASP's mean charges of an element differed by 0.01 e in the median, and by about 0.3 e at most, in perchlorates, where our DFT code's match a calculation with all the electrons."}, "notes": ["Sites are numbered by element in the order of the structure's list, and are given only where an element's atoms differ by 0.05 e or more.", "A Bader charge is not an oxidation state: in a salt it's usually smaller, and in an alloy it also counts how the atoms share the space.", "Our own script averages the atoms' charges, and gives any maximum of the density on a bond between two like atoms of a non-metal or metalloid to those atoms.", "The remaining notes are on the crystal's structure and ground state.", "The gap in r²SCAN+rVV10 is typically 20 to 30% too narrow, by our tests."], "structure": {"cell": {"a": 7.219, "b": 12.406, "c": 7.826, "beta": 108.19}, "sites": [["Sr", "2a", 0, 0, 0], ["Sr", "4g", 0, 0.3234, 0], ["Sr", "4h", 0, 0.1651, 0.5], ["P", "4i", 0.2891, 0, 0.7391], ["P", "4i", 0.4481, 0, 0.3393], ["P", "8j", 0.2245, 0.3527, 0.7352]], "relaxed_in": "r²SCAN+rVV10", "starting_structure": "a calculated one, made by putting other elements into a structure from the Materials Project or the Crystallography Open Database and relaxing it with the learned potential PET-OMat"}, "values": {"mean_charges_e": {"Sr": 1.44, "P": -0.9}, "charges_of_unlike_sites_e": {"P1": -1.15, "P2": -0.04, "P3": -1.2}, "mean_basin_volumes_Å3": {"Sr": 19.7, "P": 29.3}}, "ground_state": {"method": "r²SCAN+rVV10", "program": "our DFT code", "energy_above_hull_meV_per_atom": 5, "magnetic_order": "none"}, "run_times": {"this_property": ["Our DFT code, r²SCAN+rVV10 single point with Bader charges (13 atoms, 120 k-points): 10 s on 16 vCPUs (AMD EPYC)."]}}